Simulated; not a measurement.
{"formula": "Sr4P2BrCl", "space_group": "P2/m", "property": "band gap", "method": {"name": "HSE06, without phonons or spin–orbit coupling, but for the values that name the coupling", "program": "dft", "known_error": "In our tests on 150 semiconductors to which it gave 1 to 4 eV, HSE06 missed the measured gap by 0.3 eV on average, and was up to about 1 eV too narrow in ionic ones."}, "notes": ["Coordinates of k are in the reciprocal axes of the conventional cell."], "structure": {"cell": {"a": 7.671, "b": 4.428, "c": 7.616, "beta": 109.62}, "sites": [["Sr", "2m", 0.2639, 0, 0.7856], ["Sr", "2n", 0.2408, 0.5, 0.2162], ["P", "1a", 0, 0, 0], ["P", "1e", 0.5, 0.5, 0], ["Br", "1f", 0, 0.5, 0.5], ["Cl", "1g", 0.5, 0, 0.5]], "relaxed_in": "r²SCAN+rVV10", "starting_structure": "a calculated one, made by putting other elements into a structure from the Materials Project or the Crystallography Open Database and relaxing it with the learned potential PET-OMat"}, "values": {"band_gap_eV": 2.17, "gap_type": "direct", "valence_top_at": "Γ", "conduction_bottom_at": "Γ", "least_direct_gap_eV": 2.17, "band_gap_with_spin_orbit_eV": 2.16}, "ground_state": {"method": "r²SCAN+rVV10", "program": "dft", "energy_above_hull_meV_per_atom": 9, "band_gap_eV": 1.7, "magnetic_order": "none"}, "notes_on_the_results": {"notes": ["The conduction bands are as low at the zone-boundary point k = (0.5, 0.5, −0.5), to within 0.01 eV.", "The gap with spin–orbit coupling is HSE06's, less the 0.01 eV that the coupling takes from the gap in r²SCAN on this structure."]}, "run_times": {"this_property": ["HSE06 single point with band energies (8 atoms, 45 k-points, bands at 9 k-points): 14 s on 16 vCPUs (Intel Xeon).", "r²SCAN single point, 2 runs (8 atoms): 8 s (36 k-points) and 15 s (144 k-points) on 4 vCPUs (Intel Xeon).", "r²SCAN single point with band energies, 3 runs (8 atoms, 36 k-points): from 6 s (bands at 10 k-points) to 13 s (bands at 46 k-points) on 4 vCPUs (Intel Xeon), summing to 30 s.", "r²SCAN+SOC single point with band energies (8 atoms, 36 k-points, with a search for the band edges over many further k-points): 12 s on 16 vCPUs (Intel Xeon).", "Together these used 10 vCPU-minutes.", "Of these, the runs added for a study of the band edges with spin–orbit coupling (methods run: r²SCAN, r²SCAN+SOC) used 6.7 vCPU-minutes.", "A calculation may also rest on runs that weren't added for it."]}}